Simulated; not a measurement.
{"formula": "Na2CaNiF6", "space_group": "P2_1/c", "property": "electric field gradients and quadrupole couplings", "method": {"name": "r²SCAN+U (U = 2.4 eV on Ni)", "program": "our DFT code", "known_error": "In our tests on 74 crystals, none a known magnet or with a U, 83 quadrupole couplings lay typically 10% from the measured ones, but small ones can be far off, and in four salts with nearly degenerate d orbitals Fe's Mössbauer splittings were mostly 1.6 to 3 times too large."}, "notes": ["The gradients are for atoms at rest. Vzz is the tensor's principal value of largest size. A coupling is the size of eQVzz/h, for the isotope's tabulated quadrupole moment Q (Stone, IAEA, INDC(NDS)-0833, 2021). A site's number counts its element's sites in the structure's order.", "The gradient at Ni is less sure than the known error says. In our repeats of gradients over 0.3 × 10²¹ V/m² that passed our other checks, our DFT code's and VASP's sizes differed by over a quarter at 17 of 48 sites of Ni and 12 of 44 of Ir, against 4% of all others.", "The gradients are those of the magnetic state, whose order, uneven filling of the orbitals or slight distortion can give a site a gradient or an asymmetry that the structure's symmetry forbids. Where it makes a site's atoms differ, the largest is given. An NQR line leaves out the hyperfine field of that order, which would split it.", "The remaining notes are on the crystal's structure and ground state.", "In our tests on five chlorides and bromides, the gap in r²SCAN with a U was up to 1.5 eV too narrow. We have tested no fluoride, whose gap may be several eV too narrow.", "r²SCAN+U can choose the wrong magnetic order, or give one to a crystal that really has none."], "caution": "The crystal's structure or ground state is in some doubt; see the notes after the results.", "values": {"sites": {"Na": {"Vzz_1e21_V_per_m2": -0.85, "asymmetry": 0.61, "Vzz_axis": "at 34° to its shortest bond (to F)", "isotope": "23Na", "quadrupole_coupling_size_MHz": 2.13, "highest_NQR_line_MHz": 1.13}, "Ca": {"Vzz_1e21_V_per_m2": 1.29, "asymmetry": 0.53, "isotope": "43Ca", "quadrupole_coupling_size_MHz": 1.27, "highest_NQR_line_MHz": 0.264}, "Ni": {"Vzz_1e21_V_per_m2": -1.07, "asymmetry": 0.58, "isotope": "61Ni", "quadrupole_coupling_size_MHz": 4.19, "highest_NQR_line_MHz": 2.21}, "F1": {"Vzz_1e21_V_per_m2": 5.16, "asymmetry": 0.17}, "F2": {"Vzz_1e21_V_per_m2": 5.33, "asymmetry": 0.14}, "F3": {"Vzz_1e21_V_per_m2": 5.3, "asymmetry": 0.16}}}, "structure": {"cell": {"a": 5.512, "b": 5.77, "c": 9.649, "beta": 124.21}, "sites": [["Na", "4e", 0.2673, 0.061, 0.7482], ["Ca", "2a", 0, 0, 0], ["Ni", "2d", 0.5, 0, 0.5], ["F", "4e", 0.1401, 0.0592, 0.2656], ["F", "4e", 0.2664, 0.6819, 0.0618], ["F", "4e", 0.3963, 0.2082, 0.0713]], "relaxed_in": "r²SCAN+U (U = 2.4 eV on Ni)", "starting_structure": "a calculated one from the Alexandria database"}, "ground_state": {"method": "r²SCAN+U", "program": "our DFT code", "energy_above_hull_meV_per_atom": 42, "magnetic_order": "ferromagnetic", "kind_of_order_is_decided_in_this_method": false}, "notes_on_the_results": {"notes": ["The remaining notes are on the crystal's structure and ground state.", "The magnetic order is undecided, since the lowest states are too close to rank with confidence."]}, "run_times": {"this_property": ["Our DFT code, r²SCAN+U single point with electric field gradients (20 atoms, 150 k-points, spin-polarised): 51 s on 16 vCPUs (Intel Xeon)."]}}